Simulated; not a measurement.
{"formula": "In3GaSn3", "space_group": "P-1", "property": "Bader charges", "method": {"name": "r²SCAN, with Bader's analysis of the density", "program": "our DFT code", "known_error": "In our tests on over 100 crystals, our DFT code's and VASP's mean charges of an element differed by 0.01 e in the median, and by about 0.3 e at most, in perchlorates, where our DFT code's match a calculation with all the electrons."}, "notes": ["Sites are numbered by element in the order of the structure's list, and are given only where an element's atoms differ by 0.05 e or more.", "A Bader charge is not an oxidation state: in a salt it's usually smaller, and in an alloy it also counts how the atoms share the space.", "Our own script averages the atoms' charges, and gives any maximum of the density on a bond between two like atoms of a non-metal or metalloid to those atoms.", "Electrons between the atoms, as in an electride, count as an atom's unless the density has a maximum there.", "The values leave out spin–orbit coupling.", "The remaining notes are on the crystal's structure and ground state.", "r²SCAN puts grey tin, the reference for Sn, about 0.1 eV per atom too far below white tin, the metal (against the real difference in Mehl et al., arXiv:2010.07168). So a metal's formation energy can be about 0.1 eV too high for each Sn atom, as our fit to measured intermetallics also finds, with a wide scatter. That changes its energy above the hull only where elemental Sn is a competing phase."], "caution": "The crystal's structure or ground state is in some doubt; see the notes after the results.", "structure": {"cell": {"a": 6.694, "b": 6.954, "c": 8.802, "alpha": 91.87, "beta": 64.51, "gamma": 80.79}, "sites": [["In", "2i", -0.0084, 0.0043, 0.2322], ["In", "2i", 0.1373, 0.5765, 0.3242], ["In", "2i", 0.4526, 0.7177, 0.4542], ["Ga", "2i", 0.2908, 0.1443, 0.8929], ["Sn", "2i", 0.1455, 0.5696, 0.833], ["Sn", "2i", 0.2849, 0.1323, 0.3823], ["Sn", "2i", 0.4361, 0.7262, 0.9675]], "relaxed_in": "r²SCAN", "starting_structure": "a calculated one from the Alexandria database"}, "values": {"mean_charges_e": {"In": 0.14, "Ga": -0.08, "Sn": -0.11}, "charges_of_unlike_sites_e": {"Sn1": -0.1, "Sn2": -0.16, "Sn3": -0.06}, "mean_basin_volumes_Å3": {"In": 25.3, "Ga": 21.4, "Sn": 28.0}}, "ground_state": {"method": "r²SCAN", "program": "our DFT code", "energy_above_hull_meV_per_atom": 83, "magnetic_order": "none"}, "notes_on_the_results": {"notes": ["The remaining notes are on the crystal's structure and ground state.", "The crystal's relaxation moved far from the starting structure."]}, "run_times": {"this_property": ["Our DFT code, r²SCAN single point with Bader charges (14 atoms, 280 k-points): 55 s on 16 vCPUs (Intel Xeon)."]}}